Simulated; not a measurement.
{"formula": "SnSiSe3", "space_group": "P2_1/c", "property": "electric field gradients and quadrupole couplings", "method": {"name": "r²SCAN+rVV10", "program": "dft", "known_error": "In our tests on 74 crystals, 83 quadrupole couplings of various elements lay typically 10% from the measured ones, and within 25% four times in five, though small ones can be far off."}, "notes": ["The gradients are for atoms at rest. Vzz is the tensor's principal value of largest size. A site's number counts its element's sites in the structure's order.", "Spin–orbit coupling is left out, which can move the gradients at and beside Sn. In our tests it moved some heavy elements' by next to nothing, and Bi's in Bi₂Se₃ by over half.", "The remaining notes are on the crystal's structure and ground state.", "The gap in r²SCAN+rVV10 is typically 20 to 30% too narrow, by our tests."], "caution": "Some of these results are doubtful; see the notes after them.", "values": {"sites": {"Sn": {"Vzz_1e21_V_per_m2": -12.4, "asymmetry": 0.07}, "Si": {"Vzz_1e21_V_per_m2": 1.15, "asymmetry": 0.81}, "Se1": {"Vzz_1e21_V_per_m2": 23.1, "asymmetry": 0.63, "Vzz_axis": "towards a neighbouring Si"}, "Se2": {"Vzz_1e21_V_per_m2": 18.4, "asymmetry": 0.5, "Vzz_axis": "at 13° to its shortest bond (to Si)"}, "Se3": {"Vzz_1e21_V_per_m2": -33.0, "asymmetry": 0.53, "Vzz_axis": "at 90° to its shortest bond (to Si)"}}}, "structure": {"cell": {"a": 7.502, "b": 10.893, "c": 7.007, "beta": 105.83}, "sites": [["Sn", "4e", 0.1307, 0.0617, 0.2821], ["Si", "4e", 0.3125, 0.7151, 0.4887], ["Se", "4e", 0.0481, 0.6756, 0.9072], ["Se", "4e", 0.23, 0.5156, 0.4224], ["Se", "4e", 0.5102, 0.7237, 0.8065]], "relaxed_in": "r²SCAN+rVV10", "starting_structure": "a calculated one from the Alexandria database"}, "ground_state": {"method": "r²SCAN+rVV10", "program": "dft", "energy_above_hull_meV_per_atom": 10, "magnetic_order": "none"}, "notes_on_the_results": {"notes": ["By Löwdin's projections, Se1's p orbital along the axis of Vzz holds 1.27 electrons, and the two across it 1.62 each on average; Se2's p orbital along the axis of Vzz holds 1.30 electrons, and the two across it 1.58 each on average; Se3's p orbital along the axis of Vzz holds 1.78 electrons, and the two across it 1.33 each on average. These counts move charge from anions to cations, so they compare only between sites with like neighbours, and to about 0.03 electron. In our tests such counts followed large changes of a gradient, but not always those of about 10%.", "Where the asymmetry is near 1, Vzz's sign and axis say little."]}, "run_times": {"this_property": ["r²SCAN+rVV10 single point with electric field gradients (20 atoms, 90 k-points): 17 s on 16 vCPUs (AMD EPYC).", "r²SCAN+rVV10 single point (20 atoms, 90 k-points): 31 s on 16 vCPUs (AMD EPYC).", "Together these used 13 vCPU-minutes."]}}